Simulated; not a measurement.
{"formula": "Ba3Pd2Ga4", "space_group": "P-6m2", "property": "relaxed structure and formation energy", "method": {"name": "r²SCAN", "program": "dft", "known_error": "On alloys and other crystals with few anions or none in our tests, it missed measured formation enthalpies by 0.05 eV per atom and volumes by 1.5% on average. Its competing phases and elements may have used any of our builds. Put on one zero, their energies agreed within 0.13 meV per atom in nine of ten, but about one magnetic run in fifty ended in another state."}, "notes": ["A learned potential took the relaxation's first steps, and DFT finished it. No distortion of lower symmetry was looked for, except any that an order of spins or orbitals brings, so the crystal may be unstable against one.", "The hull is built from a list of measured and predicted phases of these elements, in the same method. Most of those were relaxed by a learned potential and then loosely by DFT, which in a few left the potential's cell as it was.", "In our tests the cohesive energies of 22 transition metals missed by 0.4 eV per atom on average, and a compound carries its elements' errors in proportion.", "The states at the Fermi level are averaged over about 0.1 eV.", "A label such as Ba1 counts that element's sites, in the structure's order.", "The formation energy is relative to bcc Ba, fcc Pd (ferromagnetic in r²SCAN, unlike the real metal; the moments lower that metal by about 10 meV per Pd atom) and α-Ga.", "Our list of phases has no other structure of this formula, so none was compared."], "structure": {"cell": {"a": 4.4, "c": 30.024}, "sites": [["Ba", "2g", 0, 0, 0.0749], ["Ba", "2g", 0, 0, 0.2489], ["Ba", "2g", 0, 0, 0.4136], ["Pd", "1c", "1/3", "2/3", 0], ["Pd", "1e", "2/3", "1/3", 0], ["Pd", "2h", "1/3", "2/3", 0.3306], ["Ga", "1d", "1/3", "2/3", 0.5], ["Ga", "1f", "2/3", "1/3", 0.5], ["Ga", "2h", "1/3", "2/3", 0.1618], ["Ga", "2i", "2/3", "1/3", 0.162], ["Ga", "2i", "2/3", "1/3", 0.3309]], "relaxed_in": "r²SCAN", "before_relaxation": {"source": "a calculated one from the Alexandria database", "space_group": "P-6m2", "cell": {"a": 4.454, "c": 30.067}, "sites": [["Ba", "2g", 0, 0, 0.0746], ["Ba", "2g", 0, 0, 0.2503], ["Ba", "2g", 0, 0, 0.4129], ["Pd", "1c", "1/3", "2/3", 0], ["Pd", "1e", "2/3", "1/3", 0], ["Pd", "2h", "1/3", "2/3", 0.3309], ["Ga", "1d", "1/3", "2/3", 0.5], ["Ga", "1f", "2/3", "1/3", 0.5], ["Ga", "2h", "1/3", "2/3", 0.1624], ["Ga", "2i", "2/3", "1/3", 0.1631], ["Ga", "2i", "2/3", "1/3", 0.3313]]}}, "values": {"formation_energy_eV_per_atom": -0.582, "energy_above_hull_meV_per_atom": 81, "cohesive_energy_eV_per_atom": 3.43, "band_gap_eV": 0.0, "states_at_fermi_level_per_eV_per_atom": 0.62, "unenhanced_sommerfeld_coefficient_mJ_per_K2_per_mol_of_atoms": 1.45, "density_g_per_cm3": 5.96, "volume_Å3_per_atom": 27.96, "magnetic_order": "none", "dimensions_of_bonding": 3, "is_polar": false, "nearest_neighbours_Å": {"Ga–Ga": 2.54, "Pd–Ga": 2.54, "Pd–Pd": 2.54, "Ba–Pd": 3.39, "Ba–Ga": 3.54}, "neighbours": {"Ba1": "6 Pd at 3.39 Å and 6 Ga (3 at 3.64 and 3 at 3.65 Å)", "Ba2": "3 Pd at 3.53 Å, 9 Ga (3 at 3.54 and 6 at 3.64 Å) and 6 Ba at 4.40 Å", "Ba3": "9 Ga (3 at 3.55 and 6 at 3.63 Å), 3 Pd at 3.56 Å and 6 Ba at 4.40 Å", "Pd1 and Pd2": "3 Pd at 2.54 Å and 6 Ba at 3.39 Å", "Pd3": "3 Ga at 2.54 Å and 6 Ba (3 at 3.53 and 3 at 3.56 Å)", "Ga1, Ga2, Ga3 and Ga4": "3 Ga at 2.54 Å and 6 Ba at 3.63 to 3.65 Å", "Ga5": "3 Pd at 2.54 Å and 6 Ba (3 at 3.54 and 3 at 3.55 Å)"}, "lowest_mixture_of_other_formulas": [{"formula": "BaPdGa", "space_group": "P2_13", "share_of_atoms": 0.667, "formation_energy_eV_per_atom": -0.705, "structure_is_from": "Alexandria"}, {"formula": "BaGa2", "space_group": "P6/mmm", "share_of_atoms": 0.333, "formation_energy_eV_per_atom": -0.577, "structure_is_from": "the Materials Project"}], "energy_above_that_mixture_meV_per_atom": 81}, "notes_on_the_results": {"notes": ["The relaxation ended with a net 0.07 μB in its cell of 18 atoms, which counts as only a trace, so the final run had no spin."]}, "run_times": {"relaxation_and_ground_state": ["The learned potential PET-MAD, first guess at the structure, which DFT may not use (18 atoms): 9 s on 4 vCPUs (AMD EPYC).", "r²SCAN single point, 2 runs (18 atoms): 61 s (128 k-points, light settings) and 78 s (25 k-points, spin-polarised) on 4 vCPUs (Intel Xeon).", "r²SCAN single point, 2 runs (18 atoms): 17 s (128 k-points, spin-polarised, light settings) and 29 s (242 k-points) on 16 vCPUs.", "r²SCAN relaxation (18 atoms, 162 k-points, spin-polarised, 5 steps): 4.5 min on 16 vCPUs (Intel Xeon).", "r²SCAN single point with band energies (18 atoms, 162 k-points, bands at 74 k-points): 68 s on 16 vCPUs (Intel Xeon).", "Together these used 1.9 vCPU-hours."]}}